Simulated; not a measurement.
{"property": "core-level binding energies and their shifts (XPS)", "surface": "bare Ir(111)", "species": "Pt(MeCp)Me3 (trimethyl(methylcyclopentadienyl)platinum), adsorbed whole. 3 of its C are each bonded to 1 Ir of the surface.", "structure_from": "r²SCAN+rVV10 in our DFT code relaxed it, after a search with a learned potential. It's a structure in which the adsorbate stays whole, but not the lowest.", "series": ["Core levels after adsorption of Pt(MeCp)Me3 on the close-packed faces of bare metals, changing the metal"], "slab": "The slab was cut from the bulk crystal, with 4 atomic layers. The lowest 2 are held at the bulk's places. Here its cell has 64 Ir, Pt, 9 C and 16 H in all, on 1.02 nm², which makes 0.98 of the added species per nm².", "definition": "A binding energy is the energy that takes one electron out of that atom's core shell, with the other electrons relaxed and the nuclei held, as in the main line of an X-ray photoelectron spectrum (XPS). It counts from the Fermi level. For a shift from a gas, the clean face's work function is added. A shift is this line less the other, so that a positive one is a higher binding energy. Its initial-state part is the change in the depth of the shell's Kohn–Sham level without a hole, and its final-state part is the rest, which is negative where the hole is better screened. Satellites, multiplets and vibrations are left out.", "method": "Plane-wave PAW DFT in VASP 6.6.1, in r²SCAN, RPBE and PBEsol, all on that one structure, with a cutoff of 450 eV, real-space projectors, Gaussian smearing of 0.15 eV, a shifted 3×3 mesh, and the Coulomb kernel cut off across the vacuum. The PAW files are Ir, Pt, C and H. Each energy is the difference of two self-consistent total energies, with and without the hole (ΔSCF). The hole is spherical and has no spin, and the rest of the core is frozen. The runs have no spin. The electron goes to the Fermi level. Our own classical correction, for a charge and its mirror image with the calculated dipole, takes out the repulsion of the hole's periodic images. Charges are Bader's, from critic2, and count the hole's own. They're only a rough guide to a shift, since a hole makes its atom's basin swell, and the border between two atoms of one element moves easily. So a species' gain of Bader electrons overstates what the hole draws from the slab, most of all where its atom is bonded to the surface. A bond here is a distance within about 0.4 Å of the sum of two covalent radii.", "scale": "The calculation gives only differences, so each functional is made to match one measured line of each element, which no shift depends on: Pt 4f7/2 at 71.07 eV from the Fermi level in platinum (as given by NIST Technical Note 1289); C 1s at 290.84 eV in CH4 gas (as given by Wang and Chong, 2025); Ir 4f7/2 at 60.8 eV from the Fermi level in iridium (as given by the X-Ray Data Booklet).", "known_errors": "Our lab check was on faces of metals, clean and with atoms or small molecules. r²SCAN missed 19 measured shifts of the substrate's own top atoms by 0.07 eV on average, or 20% of their mean size (RPBE by 0.06 eV and PBEsol by 0.06 eV), and by 0.1 at most, and had the right sign in 15 of the 15 of 0.2 eV or more. It missed 34 binding energies by 0.20 eV on average, or 0.05% (RPBE by 0.26 eV and PBEsol by 0.27 eV), and by 0.7 at most. In a change of those from one species or surface to another it missed by 0.29 eV, or 23% of the changes' mean size. That met our own marks. It had no case like this one, with such a species on this sort of substrate, so these values' errors may be larger. A transition metal's own line in a compound is less sure: r²SCAN missed 6 measured shifts of Ti, Cr, Fe and Co between gases by 0.45 eV on average, or 18% (HSE06 by 0.30 eV). The scale of Pt is set in a metallic crystal, and carries over to other materials less well. On such scales r²SCAN's binding energies of gases were off from measurements by -0.1 to +0.1 eV for Sn, -1.2 to -0.3 eV for Ti, -1.1 to -0.3 eV for Cr, +0.3 to +0.4 eV for Fe and +0.2 to +0.9 eV for Co (at most 0.3%), and no other element was tested. A distance between such a line and another element's has that error too, and shifts between like compounds should be surer. On the molecules by which we chose the PAW files, r²SCAN's shifts differed on average from those of all-electron PySCF, whose whole core relaxes, by 0.03 eV for Pt (2%; 3 molecules; 0.05 eV in the final-state part alone) and 0.05 eV for C (1%; 10 molecules; 0.03 eV in the final-state part alone). No all-electron calculation has tested the frozen core of Ir. In tests on Al, Cu or Ru, a line moved by 0.02 eV on average and 0.07 at most with the holes twice as far apart, at the same coverage (6 holes, in PBEsol); by 0.01 eV on average and 0.02 at most with a finer k-mesh (6 holes, in PBEsol); by 0.04 eV on average and 0.14 at most with a cutoff of 600 eV and exact projectors (6 holes, in r²SCAN). At the top of a tall species the holes' distance moved one by 0.11 eV. No thicker slab of a metal was tested. No shift of a surface species from a free molecule was checked against measurements, and such a one also has the error of the face's vacuum level. The lines are for this coverage, and include the field of the species in the other cells. In three PBEsol tests outside metals, a quarter of the coverage moved a line by 0.14 to 0.37 eV, or 14 to 27% of the species' change to the vacuum level. A line also depends on its structure: bonds 0.02 Å shorter moved one molecule's Hf 4f by 0.22 eV.", "substrate": {"about": "Its own lines are of a hole in a supercell of 64 atoms of the bulk crystal, at the slab's calculated lattice. The scales' crystals have lattices of their own, so even a pure metal's line can differ a little from the one that sets its scale.", "binding_energy_eV": {"Ir 4f7/2": {"r²SCAN": 60.81, "RPBE": 60.81, "PBEsol": 60.81}}, "clean_face's_work_function_eV": {"r²SCAN": 5.56, "RPBE": 5.35, "PBEsol": 5.64}, "work_function_with_the_species_in_r²SCAN_eV": 3.69}, "lines": [{"line": "Pt 4f7/2", "atom": "Pt1", "which_is": "Pt in Pt(MeCp)Me3, bonded to 6 C", "atoms_like_it_with_itself": 1, "bond_lengths_ang": {"C": [2.03, 2.04, 2.05, 2.31, 2.38, 2.5]}, "height_over_the_clean_face's_outermost_heavy_atom_ang": 4.5, "doubt": "The hole draws much of an electron from the slab, although it lies over 4 Å above the surface. That state may be weak in a spectrum, whose main line would then lie higher.", "binding_energy_eV": {"r²SCAN": 73.31, "RPBE": 73.06, "PBEsol": 72.95}, "shifts": [{"from": "free Pt(MeCp)Me3's Pt bonded to 8 C", "eV": {"r²SCAN": -0.12, "RPBE": -0.31, "PBEsol": -0.11}, "initial-state_part_in_r²SCAN_eV": 2.29, "final-state_part_in_r²SCAN_eV": -2.41}], "in_r²SCAN": {"bader_charge_without_and_with_the_hole_e": [0.5, 0.45], "species'_gain_of_bader_electrons_with_the_hole": 0.95, "correction_for_the_hole's_images_already_included_eV": 0.0}}, {"line": "C 1s", "atom": "C2", "which_is": "C in Pt(MeCp)Me3, bonded to H, 2 C and Pt, and to Ir of the surface", "atoms_like_it_with_itself": 1, "bond_lengths_ang": {"H": [1.11], "C": [1.52, 1.52], "Pt": [2.5], "surface Ir": [2.13]}, "height_over_the_clean_face's_outermost_heavy_atom_ang": 2.0, "binding_energy_eV": {"r²SCAN": 284.18, "RPBE": 284.27, "PBEsol": 284.37}, "shifts": [{"from": "free Pt(MeCp)Me3's C bonded to H, 2 C and Pt (the one at 290.20 eV in r²SCAN, 1.41, 1.43 and 2.33 Å from its heavy neighbours)", "eV": {"r²SCAN": -0.45, "RPBE": -0.51, "PBEsol": -0.3}, "initial-state_part_in_r²SCAN_eV": 1.96, "final-state_part_in_r²SCAN_eV": -2.41}], "in_r²SCAN": {"bader_charge_without_and_with_the_hole_e": [-0.19, -1.04], "species'_gain_of_bader_electrons_with_the_hole": 0.89, "correction_for_the_hole's_images_already_included_eV": -0.01}}, {"line": "C 1s", "atom": "C3", "which_is": "C in Pt(MeCp)Me3, bonded to H and 2 C, and to Ir of the surface", "atoms_like_it_with_itself": 2, "bond_lengths_ang": {"H": [1.09], "C": [1.48, 1.52], "surface Ir": [2.15]}, "height_over_the_clean_face's_outermost_heavy_atom_ang": 2.2, "binding_energy_eV": {"r²SCAN": 283.89, "RPBE": 283.96, "PBEsol": 284.04}, "shifts": [{"from": "free Pt(MeCp)Me3's C bonded to H, 2 C and Pt (the one at 290.27 eV in r²SCAN, 1.41, 1.43 and 2.33 Å from its heavy neighbours)", "eV": {"RPBE": -0.89, "PBEsol": -0.7}, "initial-state_part_in_r²SCAN_eV": 1.56, "final-state_part_in_r²SCAN_eV": -2.37}], "in_r²SCAN": {"bader_charge_without_and_with_the_hole_e": [-0.12, -1.06], "species'_gain_of_bader_electrons_with_the_hole": 0.88, "range_of_the_like_atoms'_initial-state_shifts_from_this_one_eV": [0.0, 0.18], "correction_for_the_hole's_images_already_included_eV": 0.0}}, {"line": "C 1s", "atom": "C4", "which_is": "C in Pt(MeCp)Me3, bonded to 3 C and Pt", "atoms_like_it_with_itself": 1, "bond_lengths_ang": {"C": [1.4, 1.48, 1.49], "Pt": [2.31]}, "height_over_the_clean_face's_outermost_heavy_atom_ang": 2.9, "binding_energy_eV": {"r²SCAN": 284.53, "RPBE": 284.51, "PBEsol": 284.64}, "shifts": [{"from": "free Pt(MeCp)Me3's C bonded to 3 C and Pt", "eV": {"r²SCAN": -0.44, "RPBE": -0.58, "PBEsol": -0.4}, "initial-state_part_in_r²SCAN_eV": 1.86, "final-state_part_in_r²SCAN_eV": -2.3}], "in_r²SCAN": {"bader_charge_without_and_with_the_hole_e": [-0.12, -1.2], "species'_gain_of_bader_electrons_with_the_hole": 0.82, "correction_for_the_hole's_images_already_included_eV": 0.0}}, {"line": "C 1s", "atom": "C5", "which_is": "C in Pt(MeCp)Me3, bonded to H, 2 C and Pt", "atoms_like_it_with_itself": 1, "bond_lengths_ang": {"H": [1.08], "C": [1.4, 1.48], "Pt": [2.38]}, "height_over_the_clean_face's_outermost_heavy_atom_ang": 2.9, "binding_energy_eV": {"r²SCAN": 284.0, "RPBE": 284.01, "PBEsol": 284.09}, "shifts": [{"from": "free Pt(MeCp)Me3's C bonded to H, 2 C and Pt (the one at 289.97 eV in r²SCAN, 1.43, 1.43 and 2.33 Å from its heavy neighbours)", "eV": {"r²SCAN": -0.4, "RPBE": -0.55, "PBEsol": -0.36}, "initial-state_part_in_r²SCAN_eV": 1.88, "final-state_part_in_r²SCAN_eV": -2.28}], "in_r²SCAN": {"bader_charge_without_and_with_the_hole_e": [-0.08, -1.22], "species'_gain_of_bader_electrons_with_the_hole": 0.79, "correction_for_the_hole's_images_already_included_eV": -0.01}}, {"line": "C 1s", "atom": "C6", "which_is": "C in Pt(MeCp)Me3, bonded to 3 H and Pt", "atoms_like_it_with_itself": 1, "bond_lengths_ang": {"H": [1.09, 1.09, 1.09], "Pt": [2.05]}, "height_over_the_clean_face's_outermost_heavy_atom_ang": 5.4, "doubt": "The hole draws much of an electron from the slab, although it lies over 4 Å above the surface. That state may be weak in a spectrum, whose main line would then lie higher.", "binding_energy_eV": {"r²SCAN": 284.03, "RPBE": 284.06, "PBEsol": 284.05}, "shifts": [{"from": "free Pt(MeCp)Me3's C bonded to 3 H and Pt", "eV": {"r²SCAN": 0.34, "RPBE": 0.18, "PBEsol": 0.34}, "initial-state_part_in_r²SCAN_eV": 2.21, "final-state_part_in_r²SCAN_eV": -1.87}], "in_r²SCAN": {"bader_charge_without_and_with_the_hole_e": [-0.13, -1.07], "species'_gain_of_bader_electrons_with_the_hole": 0.79, "correction_for_the_hole's_images_already_included_eV": -0.06}}, {"line": "C 1s", "atom": "C7", "which_is": "C in Pt(MeCp)Me3, bonded to 3 H and Pt", "atoms_like_it_with_itself": 2, "bond_lengths_ang": {"H": [1.09, 1.09, 1.09], "Pt": [2.03]}, "height_over_the_clean_face's_outermost_heavy_atom_ang": 6.1, "doubt": "The hole draws much of an electron from the slab, although it lies over 4 Å above the surface. That state may be weak in a spectrum, whose main line would then lie higher.", "binding_energy_eV": {"r²SCAN": 284.39, "RPBE": 284.36, "PBEsol": 284.36}, "shifts": [{"from": "free Pt(MeCp)Me3's C bonded to 3 H and Pt", "eV": {"r²SCAN": 0.66, "RPBE": 0.44, "PBEsol": 0.61}, "initial-state_part_in_r²SCAN_eV": 2.72, "final-state_part_in_r²SCAN_eV": -2.06}], "in_r²SCAN": {"bader_charge_without_and_with_the_hole_e": [-0.1, -1.05], "species'_gain_of_bader_electrons_with_the_hole": 0.89, "range_of_the_like_atoms'_initial-state_shifts_from_this_one_eV": [0.0, 0.06], "correction_for_the_hole's_images_already_included_eV": -0.07}}, {"line": "C 1s", "atom": "C8", "which_is": "C in Pt(MeCp)Me3, bonded to 3 H and C", "atoms_like_it_with_itself": 1, "bond_lengths_ang": {"H": [1.09, 1.09, 1.1], "C": [1.49]}, "height_over_the_clean_face's_outermost_heavy_atom_ang": 3.4, "binding_energy_eV": {"r²SCAN": 284.67, "RPBE": 284.66, "PBEsol": 284.58}, "shifts": [{"from": "free Pt(MeCp)Me3's C bonded to 3 H and C", "eV": {"r²SCAN": -0.58, "RPBE": -0.72, "PBEsol": -0.58}, "initial-state_part_in_r²SCAN_eV": 1.44, "final-state_part_in_r²SCAN_eV": -2.02}], "in_r²SCAN": {"bader_charge_without_and_with_the_hole_e": [0.06, -1.13], "species'_gain_of_bader_electrons_with_the_hole": 0.61, "correction_for_the_hole's_images_already_included_eV": -0.02}}, {"line": "Ir 4f7/2", "atom": "Ir9", "which_is": "surface Ir bonded to 9 Ir, and to C of the species", "atoms_like_it_with_itself": 3, "bond_lengths_ang": {"Ir": "2.69 to 2.80", "species C": [2.15]}, "height_over_the_clean_face's_outermost_heavy_atom_ang": 0.1, "binding_energy_eV": {"r²SCAN": 60.49, "RPBE": 60.5, "PBEsol": 60.5}, "shifts": [{"from": "the substrate's own line", "eV": {"r²SCAN": -0.32, "RPBE": -0.31, "PBEsol": -0.31}, "initial-state_part_in_r²SCAN_eV": -0.43, "final-state_part_in_r²SCAN_eV": 0.11}], "in_r²SCAN": {"bader_charge_without_and_with_the_hole_e": [0.04, -0.13], "range_of_the_like_atoms'_initial-state_shifts_from_this_one_eV": [-0.04, 0.03], "correction_for_the_hole's_images_already_included_eV": 0.0}}], "agreement_of_the_functionals": {"shifts_whose_sign_they_agree_on": 9, "shifts_whose_sign_they_disagree_on": 0, "their_mean_span": "0.17 eV, or 36% of the shifts' mean size"}, "clean_face's_top_atoms'_binding_energies_in_r²SCAN_eV": ["Ir bonded to 9 Ir, 0.0 Å deep: 60.34", "Ir bonded to 12 Ir, 2.2 Å deep: 60.96"], "structure": {"about": "In Å, with z along the outward normal. The atoms with lines are numbered, and the rest of the species and the slab's nearest atoms follow.", "cell_ang": [[10.844, 0.0, 0.0], [-5.422, 9.391, 0.0], [0.0, 0.0, 24.0]], "atoms": ["Pt1 0.00 0.00 0.00", "C2 -0.17 -0.51 -2.44", "C3 -1.34 0.44 -2.33", "C4 0.56 1.61 -1.56", "C5 -0.83 1.59 -1.55", "C6 0.62 -1.75 0.87", "C7 0.69 1.04 1.59", "C8 1.44 2.72 -1.12", "Ir9 -1.55 0.97 -4.41", "C 1.03 0.41 -2.28", "H -1.45 2.42 -1.23", "H 0.94 3.38 -0.41", "H 1.72 3.33 -2.00", "H 2.37 2.36 -0.69", "H 2.00 -0.02 -2.01", "H -0.20 -1.45 -1.84", "H -2.29 0.02 -2.01", "H 0.48 0.52 2.53", "H 0.22 2.03 1.59", "H 1.77 1.14 1.46", "H 0.67 -1.69 1.96", "H 1.62 -1.96 0.47", "H -0.06 -2.56 0.58", "C -1.71 -0.28 1.07", "H -2.18 0.69 1.20", "H -2.34 -0.94 0.46", "H -1.52 -0.74 2.04", "Ir -0.16 -1.38 -4.39", "Ir 1.25 0.96 -4.42", "Ir 2.56 3.32 -4.49", "Ir -4.24 0.96 -4.49", "Ir -2.88 3.32 -4.49", "Ir -2.86 1.74 -6.65", "Ir -0.15 1.72 -6.62", "Ir -1.50 -0.60 -6.64", "Ir -0.16 3.33 -4.49", "Ir -2.90 -1.41 -4.50", "Ir -8.25 -1.42 -4.50", "Ir -6.91 0.96 -4.49", "Ir -4.22 -3.74 -4.49"]}, "run_times": ["the ground state of a slab in VASP, in PBEsol and then RPBE and then r²SCAN (90 atoms): 2,118 s on 16 vCPUs (AMD EPYC).", "a core hole of a slab in VASP, in PBEsol and then RPBE and then r²SCAN, 9 runs (90 atoms): 1,551 to 5,272 s each on 16 vCPUs (AMD EPYC, Intel Xeon)."]}